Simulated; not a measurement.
{"formula": "InGaTe2", "space_group": "I4/mcm", "property": "Seebeck coefficient against doping and temperature", "of": {"carriers": "holes"}, "method": {"name": "Boltzmann equation at a constant relaxation time, on HSE06's bands with spin–orbit coupling, as our own script fitted them to its levels and r²SCAN's", "program": "The DFT code and BoltzTraP2 26.3.1", "known_error": "In our tests on five undoped semimetals at 300 K, it had the wrong sign in two, and missed the measured coefficients by 8 to 79 μV/K, while it gave another, Fe₂VAl, a false gap of about 1 eV. In later tests with the DFT code on ScAs and WSi₂, whose bands overlap by over 1 eV, it had the right signs, and missed their small coefficients by up to 7 μV/K. In our tests on 16 doped crystals with gaps under 1 eV in r²SCAN, it missed 66 measured coefficients by 20 μV/K in the median, and nine in ten by under 70."}, "notes": ["BoltzTraP2 interpolated the bands from 191 k-points that symmetry leaves distinct, and misses further points near the edges by about 2 meV.", "Each mass is that of one parabolic band with as many holes and the same conductivity or Seebeck coefficient. Those are of the holes alone, and count the undoped crystal's own among them.", "The values without an axis are for grains of all orientations side by side.", "While one sign of carrier conducts, the coefficient depends on how the relaxation time changes with energy, and not on its length. The second set of values has scattering in proportion to the density of states, which in doped crystals missed measurements by more, nearly always falling short, and sometimes had the wrong sign.", "Doping only moves the Fermi level in the static crystal's bands, which is crude at 10²¹ per cm³. Phonon drag and polarons are left out, and whether the crystal can be so doped or so heated isn't calculated."], "caution": "Some of these results are doubtful; see the notes after them.", "values": {"net_doping_per_cm3": [1e+18, 1e+19, 1e+20, 1e+21], "seebeck_coefficient_microvolt_per_K": {"300 K": [77, 147, 67, null], "600 K": [29, 60, 111, null], "900 K": [-4, 13, 104, null]}, "seebeck_coefficient_with_scattering_by_density_of_states_microvolt_per_K": {"300 K": [78, 119, 45, null], "600 K": [44, 63, 80, null], "900 K": [28, 37, 78, null]}, "seebeck_coefficient_by_axis_microvolt_per_K": {"a": {"300 K": [103, 161, 66, null], "600 K": [61, 87, 111, null], "900 K": [35, 50, 113, null]}, "c": {"300 K": [-100, 5, 88, null], "600 K": [-168, -139, 101, null], "900 K": [-192, -179, 9, null]}}, "conductivity_over_relaxation_time_1e18_per_ohm_m_s": {"300 K": [1.0, 1.5, 8.6, null], "600 K": [3.4, 3.5, 8.6, null], "900 K": [6.5, 6.6, 9.5, null]}, "conductivity_over_relaxation_time_by_axis_1e18_per_ohm_m_s": {"a": {"300 K": [1.3, 2.0, 12, null], "600 K": [4.4, 4.7, 12, null], "900 K": [8.1, 8.3, 13, null]}, "c": {"300 K": [0.4, 0.38, 1.4, null], "600 K": [1.4, 1.3, 1.6, null], "900 K": [3.3, 3.1, 2.6, null]}}, "undoped_seebeck_coefficient_microvolt_per_K": {"300 K": 64, "600 K": 25, "900 K": -6}, "undoped_seebeck_coefficient_with_scattering_by_density_of_states_microvolt_per_K": {"300 K": 69, "600 K": 41, "900 K": 27}, "undoped_seebeck_coefficient_by_axis_microvolt_per_K": {"a": {"300 K": 91, "600 K": 57, "900 K": 34}, "c": {"300 K": -112, "600 K": -170, "900 K": -193}}, "undoped_conductivity_over_relaxation_time_1e18_per_ohm_m_s": {"300 K": 1.0, "600 K": 3.4, "900 K": 6.5}, "undoped_conductivity_over_relaxation_time_by_axis_1e18_per_ohm_m_s": {"a": {"300 K": 1.3, "600 K": 4.3, "900 K": 8.1}, "c": {"300 K": 0.4, "600 K": 1.4, "900 K": 3.4}}, "undoped_carriers_of_each_sign_per_cm3": {"300 K": 5.7e+18, "600 K": 2.2e+19, "900 K": 4.4e+19}, "fermi_level_below_the_valence_band_top_eV": {"300 K": [-0.02, 0.01, 0.12, null], "600 K": [-0.02, 0.0, 0.1, null], "900 K": [-0.01, 0.0, 0.09, null]}, "conductivity_mass_in_electron_masses": {"300 K": [0.25, 0.26, 0.33, null], "600 K": [0.31, 0.31, 0.34, null], "900 K": [0.35, 0.35, 0.37, null]}, "seebeck_mass_in_electron_masses": {"300 K": [0.55, 0.55, 0.5, null], "600 K": [0.52, 0.52, 0.5, null], "900 K": [0.5, 0.5, 0.49, null]}, "highest_power_factor_over_relaxation_time_1e10_W_per_m_K2_s": {"300 K": 5.4, "600 K": 11, "900 K": 15}, "doping_at_that_power_factor_per_cm3": {"300 K": 3e+19, "600 K": 1e+20, "900 K": 2e+20}, "seebeck_coefficient_at_that_power_factor_microvolt_per_K": {"300 K": 129, "600 K": 103, "900 K": 96}, "with_a_coefficient_of_at_least_100_microvolt_per_K": {"highest_power_factor_over_relaxation_time_1e10_W_per_m_K2_s": {"900 K": 15}, "doping_at_that_power_factor_per_cm3": {"900 K": 2e+20}, "seebeck_coefficient_at_that_power_factor_microvolt_per_K": {"900 K": 101}}, "gap_of_these_bands_eV": 0.05}, "structure": {"cell": {"a": 8.41, "c": 6.743}, "sites": [["In", "4a", 0, 0, 0.25], ["Ga", "4b", 0, 0.5, 0.25], ["Te", "8h", 0.1717, 0.6717, 0]], "relaxed_in": "r²SCAN+rVV10", "starting_structure": "a calculated one from the Materials Project"}, "ground_state": {"method": "r²SCAN+rVV10", "program": "dft", "energy_above_hull_meV_per_atom": 79, "magnetic_order": "none"}, "notes_on_the_results": {"notes": ["The bands are r²SCAN's, corrected by a fit to HSE06's own levels at 48 k-points. Near the edges the fit misses a point that is left out of it by about 13 meV, on average.", "The bands have a gap of 0.05 eV, against an overlap of 0.04 eV in r²SCAN with spin–orbit coupling. A narrow gap or an overlap can change much with the method, and these results with it.", "Within 0.3 eV of their top, the valence bands have maxima at a point near k = (0.03, 0.03, 0.78) (2 valleys). Here k is in the reciprocal axes of the conventional cell. Valleys with a barrier of under 15 meV between them count as one.", "If the real crystal has a gap, even HSE06 may leave it too narrow or closed, since the structure was relaxed without one, which can move the bonds that set it.", "The undoped crystal's own electrons and holes change the coefficient by 10 μV/K or more up to 10¹⁹ per cm³ at 300 K, up to 10²⁰ at 600 K and up to 10²⁰ at 900 K, and the second set's often at heavier doping and lower temperature too. Those values, of which some even have their sign reversed, hang on the gap, and on giving electrons and holes the same relaxation time.", "The undoped values hang on the gap, and the coefficient above all on the assumption that electrons and holes have the same relaxation time. At 900 K the two sets disagree even in its sign, so the bands alone don't settle it.", "A null Seebeck coefficient at one doping is where the Fermi level would lie over 0.5 eV beyond the gap, which wasn't calculated.", "The highest power factor is sought among the dopings of 10¹⁷ to 10²¹ per cm³ that give the coefficient the carriers' own sign, and leave the Fermi level within 0.5 eV of the gap. At 900 K its coefficient is under 100 μV/K in size, so the carriers' own conduction of heat would leave a poor thermoelectric.", "The remaining notes are on the crystal's structure and ground state.", "The ground state's bands, in r²SCAN+rVV10, touch or overlap only slightly, and that functional can close a real gap."]}, "run_times": {"this_property": ["r²SCAN single point, 2 runs (8 atoms): 6 s (45 k-points) and 13 s (360 k-points) on 4 vCPUs (AMD EPYC).", "r²SCAN single point with band energies, 3 runs (8 atoms, 192 k-points): from 14 s (bands at 35 k-points) to 22 s (bands at 94 k-points) on 4 vCPUs (AMD EPYC), summing to 54 s.", "r²SCAN single point with band energies (8 atoms, 192 k-points, bands at 309 k-points): 12 s on 16 vCPUs (AMD EPYC).", "r²SCAN+SOC single point with band energies, 6 runs (8 atoms, 6×6×6 k-mesh): from 13 s (bands at 6 k-points) to 37 s (bands at 124 k-points) on 16 vCPUs (AMD EPYC), summing to 2.2 min.", "Gaussian-process model of a hybrid's correction to the bands, 4 runs: 1 to 2 s each on 4 vCPUs (AMD EPYC), summing to 5 s.", "HSE06+SOC single point with band energies, 3 runs (8 atoms, 3×3×3 k-mesh, light settings): from 65 s (bands at 12 k-points) to 88 s (bands at 18 k-points) on 16 vCPUs (AMD EPYC), summing to 3.8 min.", "BoltzTraP2, band interpolation and Boltzmann transport (8 atoms, 4 bands, 191 irreducible k-points): 7 s on 4 vCPUs (AMD EPYC).", "BoltzTraP2, band interpolation and search for valleys (8 atoms, 4 bands, 191 irreducible k-points): 5 s on 4 vCPUs (AMD EPYC).", "Together these used 1.8 vCPU-hours."]}}